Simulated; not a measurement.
{"film": "amorphous Ga–Zn oxide (Ga:Zn = 1:1)", "defect": "an oxygen vacancy", "method": "Plane-wave PAW DFT in VASP 6.6.1, with the potentials In_d, Ga_d_GW, Zn, O and H, at 450 eV, in a periodic amorphous cell of about 72 metal atoms, made self-consistent at the one k-point (¼, ¼, ¼). Each run begins with a rough one in PBEsol, which in a charged cell gives a BRMIX warning, as it starts from neutral atoms. Every run is a single point at a structure that r²SCAN relaxed in our DFT code, in a cell that a learned potential had quenched. A defect's structure is a minimum from a search about one site. It needn't be the lowest there, nor its charge the stable one. The cell has one defect for about 100 O, and a uniform background cancels any charge. Its O are matched to the perfect film's by the least movement, which also names any vacant site, and a distance from the defect is from the nearest of that site and its H. The O K edge is the absorption of X-rays by one O's 1s electron, in the dipole approximation, as the mean of three polarisations. The cell is made self-consistent, without spin, with a whole 1s electron or half of one taken from that O and from the cell, in the meta-GGA r²SCAN or LAK. With that density held, the empty levels are found at four special k-points. A line's energy is its level, plus the cost in total energy of the whole hole in the same functional, plus one constant for each method, which puts crystalline ZnO's highest peak at 537.6 eV, the median of seven published spectra, which span 1.1 eV. Lines are Gaussians, 1 eV wide at half height, and there are no vibrations or excitations of a second electron. Everything is for 528 to 548 eV. The edge is where the cross-section first reaches 0.25 Mb, the mean energy is weighted by it, and a peak is a maximum that stands out by 3% of the highest. An initial-state shift is the depth of r²SCAN's 1s level with no hole, less the mean in the perfect cell. For that, the levels of the half of the atoms that lie furthest from the defect are aligned with the perfect cell's. The O is the hydroxyl's, or at a vacancy the one within 4 Å whose level the vacancy changes most, up or down. It's compared with the O at the same site of the perfect film. A film's spectrum would be the mean over all its O. In, Ga and Zn count as bonded to O within 2.65, 2.35 and 2.5 Å, and to H within 2.45, 2.2 and 2.25, and H to O within 1.3.", "film's_making": "The film is modelled by 8 cubic, periodic and stoichiometric cells of 162 atoms, with no surface and no hydrogen of their own. A learned potential cooled each from a melt, at 10 K/ps from 1,900 to 700 K, at no pressure. r²SCAN relaxed the cells to zero pressure, though a cube keeps a shear stress of about 1 GPa, and aged them: it put a vacancy (neutral, and +2) or a proton at each O, or a hydride beside each metal atom, relaxed, undid that and relaxed again, and kept any form that was over 0.04 eV lower with no O–O or metal–metal bond. A wider search can still find lower ones. A sputtered or ALD film isn't made so, and its structure may differ.", "known_errors": "At three sites in r²SCAN with a whole hole, a 3×3×3 mesh in place of the four k-points changed the cross-section by 1% on average, and moved the edge and peaks by at most 0.1 eV, though a faint peak can come or go. No larger cell was tried, and no second code has repeated a spectrum.", "lab_check": "Six measured peaks of crystalline β-Ga₂O₃, In₂O₃ and Mg(OH)₂ were compared with our nearest ones. On the scale that we had fixed beforehand, from the highest peaks of ZnO and MgO, r²SCAN's with a whole hole were 1.0 eV off on average, or 30% of the peaks' spacing, which misses our bar of 15%. That matched different peaks of MgO, so after seeing the spectra we set the scale here on ZnO alone. On it the miss is 0.5 eV (15%) with a whole hole in either functional, which is no fresh test. Half a hole does as well on the oxides, but gives no separate first peak in the hydroxide. The heights weren't checked, and we found no measured spectrum of a film like these or of a defect.", "series": "O K edges: oxygen vacancies in amorphous Ga–Zn oxide (Ga:Zn = 1:1)", "cell": {"name": "cell 1, site 151", "atoms_with_no_defect": "Ga36 Zn36 O90", "side_Å": 12.61, "film's_density_g/cm³": 5.17}, "charge": "0", "metals_about_the_vacant_site_in_the_perfect_film": "Ga2Zn2", "atoms_within_4_Å_of_the_defect_or_described_below,_by_their_numbers_in_this_cell,_xyz_in_Å": "the vacant site: 0.00 0.00 0.00; Ga 29: -0.88 0.93 -0.68; Ga 15: -0.20 -1.49 -0.52; Zn 56: 1.86 0.79 -1.09; O 132: 0.84 -2.21 0.85; O 77: -1.36 2.07 0.68; O 145: 0.36 1.97 -1.81; Zn 45: -0.98 1.19 2.28; Zn 59: 1.51 -0.93 2.27; O 107: -2.45 0.47 -1.54; O 130: 1.00 1.17 2.49; O 113: 0.48 -2.35 -2.04; O 119: -1.73 -2.50 -0.90; O 106: 2.86 1.58 0.21; O 151: -0.24 -1.18 3.15; O 76: 2.58 -0.46 -2.28; Zn 36: 2.19 2.59 1.62; Zn 60: 0.40 1.19 -3.62", "O": "atom 106", "is": "the most changed O within 4 Å", "neighbours_(and_how_many_O_each_metal_has)": "Zn at 1.82 Å (3 O), Zn at 1.86 Å (4 O), Zn at 1.97 Å (4 O)", "from_the_defect_Å": 3.28, "in_the_perfect_film": "Zn at 1.84 Å (4 O), Zn at 1.85 Å (4 O), Zn at 1.94 Å (4 O)", "moved_from_there_Å": 0.17, "initial-state_shift_in_r²SCAN_eV": -0.84, "of_which_the_change_from_the_perfect_film_eV": 0.23, "absorption_in_the_perfect_film": {"cross-section_in_Mb_at_every_0.5_eV_from_528_eV": {"r²SCAN, whole hole": "0.00 0.00 0.00 0.00 0.01 0.04 0.09 0.18 0.30 0.44 0.54 0.64 0.78 0.89 0.91 0.90 0.85 0.81 0.82 0.84 0.80 0.75 0.71 0.67 0.56 0.40 0.31 0.34 0.38 0.37 0.32 0.29 0.32 0.37 0.40 0.39 0.36 0.36 0.38 0.38 0.39", "r²SCAN, half a hole": "0.00 0.00 0.00 0.01 0.03 0.07 0.14 0.22 0.31 0.39 0.46 0.57 0.71 0.81 0.85 0.87 0.86 0.90 1.01 1.06 1.01 0.94 0.99 0.96 0.70 0.48 0.45 0.52 0.52 0.43 0.36 0.37 0.41 0.45 0.44 0.40 0.42 0.43 0.42 0.42 0.44", "LAK, whole hole": "0.00 0.00 0.00 0.00 0.02 0.05 0.12 0.21 0.35 0.48 0.57 0.66 0.80 0.87 0.87 0.85 0.81 0.79 0.79 0.79 0.76 0.70 0.67 0.63 0.52 0.38 0.31 0.34 0.37 0.35 0.30 0.28 0.32 0.37 0.40 0.38 0.35 0.36 0.36 0.36 0.38"}, "peaks_in_eV_(and_Mb)": {"r²SCAN, whole hole": "535.0 (0.91), 537.3 (0.84), 542.1 (0.39), 545.1 (0.41)", "r²SCAN, half a hole": "537.5 (1.06), 539.2 (1.01), 541.7 (0.54), 544.6 (0.46)", "LAK, whole hole": "534.6 (0.87), 542.1 (0.37), 545.0 (0.40)"}, "edge_eV": {"r²SCAN, whole hole": 531.82, "r²SCAN, half a hole": 531.65, "LAK, whole hole": 531.66}, "mean_energy_eV": {"r²SCAN, whole hole": 538.58, "r²SCAN, half a hole": 538.87, "LAK, whole hole": 538.48}}, "absorption_with_the_defect": {"cross-section_in_Mb_at_every_0.5_eV_from_528_eV": {"r²SCAN, whole hole": "0.00 0.00 0.00 0.00 0.00 0.04 0.15 0.31 0.42 0.46 0.52 0.61 0.70 0.78 0.81 0.78 0.77 0.81 0.84 0.84 0.79 0.75 0.71 0.65 0.53 0.39 0.31 0.31 0.36 0.40 0.42 0.40 0.40 0.43 0.47 0.46 0.38 0.36 0.38 0.39 0.41", "r²SCAN, half a hole": "0.00 0.00 0.00 0.00 0.02 0.08 0.23 0.38 0.43 0.44 0.49 0.55 0.64 0.76 0.79 0.77 0.81 0.91 0.96 0.98 1.00 0.97 0.94 0.88 0.67 0.47 0.40 0.43 0.48 0.49 0.47 0.46 0.47 0.54 0.56 0.48 0.43 0.43 0.43 0.44 0.45", "LAK, whole hole": "0.00 0.00 0.00 0.00 0.01 0.07 0.21 0.34 0.43 0.48 0.55 0.62 0.69 0.75 0.77 0.75 0.76 0.80 0.81 0.79 0.75 0.71 0.67 0.61 0.50 0.37 0.30 0.31 0.36 0.40 0.40 0.38 0.39 0.42 0.46 0.43 0.36 0.35 0.37 0.37 0.39"}, "peaks_in_eV_(and_Mb)": {"r²SCAN, whole hole": "534.9 (0.81), 537.2 (0.85), 545.1 (0.48)", "r²SCAN, half a hole": "537.9 (1.00), 542.3 (0.49), 544.8 (0.57)", "LAK, whole hole": "536.9 (0.81), 545.1 (0.46)"}, "edge_eV": {"r²SCAN, whole hole": 531.3, "r²SCAN, half a hole": 531.06, "LAK, whole hole": 531.15}, "mean_energy_eV": {"r²SCAN, whole hole": 538.72, "r²SCAN, half a hole": 538.95, "LAK, whole hole": 538.61}}, "change_from_the_perfect_film_eV": {"edge": {"r²SCAN, whole hole": -0.51, "r²SCAN, half a hole": -0.58, "LAK, whole hole": -0.52}, "mean energy": {"r²SCAN, whole hole": 0.14, "r²SCAN, half a hole": 0.08, "LAK, whole hole": 0.14}}, "run_times": ["r²SCAN ground state, with core levels and field gradients, in VASP, 2 runs (161 to 162 atoms): 388 to 800 s each on 16 vCPUs (AMD EPYC).", "r²SCAN single point with a core hole, and its absorption at that density, in VASP, 2 runs (161 to 162 atoms): 1,342 to 1,600 s each on 16 vCPUs (AMD EPYC).", "r²SCAN single point with half a core hole, and its absorption at that density, in VASP, 2 runs (161 to 162 atoms): 1,485 to 1,741 s each on 16 vCPUs (AMD EPYC, Intel Xeon).", "LAK single point with a core hole, and its absorption at that density, in VASP, 2 runs (161 to 162 atoms): 1,117 to 1,494 s each on 16 vCPUs (Intel Xeon).", "LAK ground state, with core levels and field gradients, in VASP, 2 runs (161 to 162 atoms): 572 to 633 s each on 16 vCPUs (AMD EPYC)."]}